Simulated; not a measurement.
{"formula": "MgZnSeS", "space_group": "P3m1", "property": "point defect", "of": {"defect": "Li on Zn's site"}, "method": {"name": "DD-RSH-CAM supercell at one k-point, with the atoms held where r²SCAN left them after a search in PBEsol, and corrected for its size", "program": "VASP 6.6.1, with our DFT code for the band gap and the permittivities, and pydefect 0.10.1 for the correction", "known_error": "Four deep acceptors' levels were 0.4 to 1.2 eV deeper than measured."}, "notes": ["Charges from +1 to −1 were calculated, in a supercell of 48 atoms whose images lie 10.4 Å apart. There, at one mean-value k-point, away from Γ, VASP relaxed ten defect structures with PBEsol, and then, with r²SCAN, the best at each charge that the defect held. A relaxation stops, often at its first step in the second functional, once it is predicted to gain under 4 meV more in the first or 8 meV in the second, and that gain is counted. One that runs out of steps may have up to 50 meV left. The size correction (after Kumagai and Oba) uses a static permittivity of 7.8 to 8.2 by axis.", "This Li has no valence electron left to give once the defect's charge is −1, so at +1 the further holes are on the host's atoms. Only the nearest neighbours are listed, so longer bonds may be left out.", "The remaining notes are on the crystal's structure and ground state.", "The gap in r²SCAN is typically 20 to 30% too narrow, by our tests."], "caution": "Some of these results are doubtful; see the notes after them.", "structure": {"cell": {"a": 3.995, "c": 6.586}, "sites": [["Mg", "1a", 0, 0, 0], ["Zn", "1b", "1/3", "2/3", 0.4793], ["Se", "1b", "1/3", "2/3", 0.8512], ["S", "1a", 0, 0, 0.3727]], "relaxed_in": "r²SCAN", "starting_structure": "a calculated one from the Open Quantum Materials Database"}, "values": {"host_band_gap_eV": 3.65, "stable_charges": [1, -1], "transition_levels": [{"charges": "+1/-1", "above_valence_band_eV": 0.9, "below_conduction_band_eV": 2.75}]}, "ground_state": {"method": "r²SCAN", "program": "our DFT code", "energy_above_hull_meV_per_atom": 86, "magnetic_order": "none"}, "notes_on_the_results": {"notes": ["VASP then ran DD-RSH-CAM on three of the defect's structures and on the perfect cell, with the atoms held. Those are the states that were stable in r²SCAN or might become so, and the hybrid hasn't tested any other charge. The valence-band top is the perfect cell's highest level, moved by r²SCAN's step from its k-point to the true top, and the gap of 3.7 eV is DD-RSH-CAM's by our DFT code. DD-RSH-CAM's share of exact exchange falls from 100% at short range to 20% at long range, which is the inverse of the crystal's electronic permittivity, and is half way between at 0.4 Å.", "As the Fermi level rises through the gap, the defect's charge goes from +1 to −1. (+1/−1) lies 0.90 eV above the valence-band top and 2.75 eV below the conduction-band bottom. It takes more than one electron at once (negative U), and there the charge 0 lies 0.39 eV higher.", "Counting from the valence-band top, the study from r²SCAN's energies, in HSE06's gap of 2.9 eV, has (+1/0) unsettled at 0.21 eV; (0/−1) at 0.57 eV. That puts (0/−1) 2.29 eV below HSE06's conduction-band bottom. That study's energy at a charge of 0 isn't plain r²SCAN's, whose self-interaction tends to spread a carrier. The trapped hole's energy is taken from its orbital, as calculated in the same structure without that carrier.", "At a charge of −1, it has 3 S at 2.50 to 2.56 Å and 1 Se at 2.52 Å, where Zn had 3 S at 2.41 Å and 1 Se at 2.45 Å. At a charge of +1, it has 3 S at 2.34 to 2.49 Å and 1 Se at 2.41 Å, where Zn had 3 S at 2.41 Å and 1 Se at 2.45 Å, and lies 0.4 Å off the site, and 2 S atoms have moved 1.0 to 1.1 Å off their sites, and two S have formed a bond of 2.12 Å.", "With self-interaction taken out, the study in r²SCAN traps a hole 0.57 eV from the valence-band top, at a charge of 0. Methods can differ by half an eV or more on such a carrier, even on one structure."]}, "run_times": {"this_property": ["Our DFT code, r²SCAN DFPT permittivity and Born charges with their ground state (4 atoms, 196 k-points, further k-points of its own for the field's response): 21 s on 4 vCPUs (AMD EPYC).", "Our DFT code, RPA@r²SCAN dielectric matrix at one q-point with its ground state (4 atoms, 9 k-points, 817 empty bands, 150 eV screening cutoff): 12 s on 4 vCPUs (AMD EPYC).", "Our DFT code, DD-RSH-CAM single point (4 atoms, 144 k-points): 16 s on 16 vCPUs (AMD EPYC).", "Our DFT code, r²SCAN single point (4 atoms, 144 k-points): 6 s on 4 vCPUs (AMD EPYC).", "Our DFT code, HSE06 single point (4 atoms, 144 k-points): 11 s on 16 vCPUs (AMD EPYC).", "Our DFT code, r²SCAN single point with band energies (4 atoms, 243 k-points, bands at 4 k-points): 6 s on 4 vCPUs (AMD EPYC).", "Our DFT code, r²SCAN DFPT Γ-point phonons, permittivity and Born charges with their ground state (4 atoms, 196 k-points, further k-points of its own for the field's response): 20 s on 4 vCPUs (AMD EPYC).", "pydefect, finite-size charge corrections, 15 runs: 2 to 3 s each on 4 vCPUs, summing to 40 s.", "Its runs, timed or not, include those on the perfect crystal, and the semilocal search for the defect's structures."]}}